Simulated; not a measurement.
{"formula": "HgV2O6", "space_group": "Pbca", "property": "band gap under pressure", "method": {"name": "r²SCAN, from cells of slightly less and more volume with the shape and atoms relaxed, at 0 K", "program": "dft", "known_error": "In our tests of r²SCAN on nine mostly stiff crystals without moments, the gap's dE/d ln V was on average 1.0 eV from the measured one and its dE/dP 7 meV per GPa, though a soft crystal's error per GPa can be many times that."}, "notes": ["The slopes leave out spin–orbit coupling, which can change them.", "The remaining notes are on the crystal's structure and ground state.", "In our tests on thirteen oxides of pentavalent V, the gap in r²SCAN was from 13% narrower than the measured one to 30% wider, and more often wider."], "structure": {"cell": {"a": 4.897, "b": 14.412, "c": 5.986}, "sites": [["Hg", "4a", 0, 0, 0], ["V", "8c", 0.0373, 0.1705, 0.4398], ["O", "8c", 0.0612, 0.5967, 0.8768], ["O", "8c", 0.1625, 0.6089, 0.3226], ["O", "8c", 0.2279, 0.2477, 0.0975]], "relaxed_in": "r²SCAN", "starting_structure": "a measured one from the Crystallography Open Database"}, "values": {"gap_slope_with_pressure_meV_per_GPa": 16.3, "gap_slope_with_log_volume_eV": -1.57, "least_direct_gap_slope_with_log_volume_eV": -1.63, "hydrostatic_bulk_modulus_GPa": 96.2}, "ground_state": {"method": "r²SCAN", "program": "dft", "energy_above_hull_meV_per_atom": 0, "band_gap_eV": 2.27, "band_gap_with_spin_orbit_eV": 2.25, "magnetic_order": "none"}, "notes_on_the_results": {"notes": ["With 2% less and more volume (steps of 0.02 in ln V), and the shape and atoms relaxed, the pressure changes by +2.03 and −1.82 GPa, which is a bulk modulus of 96.2 GPa. Each 1% of volume changes a by 0.25%, b by 0.06% and c by 0.69%.", "The r²SCAN gap changes by +32 meV when squeezed and by −31 meV when stretched, so dE/d ln V is −1.57 eV and dE/dP is 16.3 meV per GPa.", "The least direct gap changes by +34 meV when squeezed and by −31 meV when stretched, so its dE/d ln V is −1.63 eV and its dE/dP is 16.9 meV per GPa."]}, "run_times": {"this_property": ["r²SCAN relaxation in a fixed cell, 6 runs (36 atoms, 100 k-points): from 40 s (2 steps) to 2.2 min (7 steps) on 16 vCPUs (Intel Xeon), summing to 7.7 min.", "r²SCAN single point with band energies, 3 runs (36 atoms, 24 k-points): from 12 s (bands at 40 k-points) to 35 s (bands at 54 k-points) on 16 vCPUs, summing to 63 s.", "Together these used 2.3 vCPU-hours."]}}